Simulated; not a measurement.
{"formula": "SrCa2Se3", "space_group": "P-3m1", "property": "self-trapping of a carrier as a small polaron", "of": {"carrier": "hole"}, "method": {"name": "r²SCAN+rVV10 supercell at one k-point, searched from several distortions in PBEsol, with the carrier's self-interaction avoided by taking its energy from an orbital of the distorted, neutral cell and its forces from a run with a twentieth of it, and corrected for the cell's size", "program": "VASP 6.6.1, with our DFT code for the permittivities, and pydefect 0.10.1 for the correction", "known_error": "In 34 cases in oxides and halides, of which only three were free holes, it agreed with measurement on whether a carrier traps itself."}, "notes": ["A starting distortion around a single atom was calculated for Se, and for no other element.", "The remaining notes are on the crystal's structure and ground state.", "The gap in r²SCAN+rVV10 is typically 20 to 30% too narrow, by our tests."], "values": {"trapping_energy_eV": 0.0}, "structure": {"cell": {"a": 4.255, "c": 10.437}, "sites": [["Sr", "1a", 0, 0, 0], ["Ca", "2d", "1/3", "2/3", 0.3388], ["Se", "1b", 0, 0, 0.5], ["Se", "2d", "1/3", "2/3", 0.8217]], "relaxed_in": "r²SCAN+rVV10", "starting_structure": "a calculated one from the Open Quantum Materials Database"}, "ground_state": {"method": "r²SCAN+rVV10", "program": "our DFT code", "energy_above_hull_meV_per_atom": 9, "magnetic_order": "none"}, "notes_on_the_results": {"notes": ["The supercell has 54 atoms, and its images lie 12.8 Å apart. In that cell, at one mean-value k-point, away from Γ, VASP relaxed four starting distortions with PBEsol, and then with r²SCAN+rVV10 the lowest that stayed localised and the likeliest that didn't. In r²SCAN+rVV10, at that k-point, the undistorted cell's highest filled orbital is 95% on Se, counting only what lies within spheres about the atoms.", "No self-trapped hole was found. Held on a pair of Se that were 4.16 Å apart, it costs 0.31 eV more than a free hole at the valence-band top, and is on the verge of spreading out. So the trapping energy is given as 0. A large polaron, wider than the cell, isn't ruled out."]}, "run_times": {"this_property": ["Our DFT code, r²SCAN single point, 2 runs (6 atoms): 6 s (81 k-points) and 8 s (243 k-points) on 4 vCPUs (AMD EPYC).", "Our DFT code, r²SCAN single point with band energies, 2 runs (6 atoms, 81 k-points): 7 s (bands at 11 k-points) and 13 s (bands at 58 k-points) on 4 vCPUs (AMD EPYC).", "Our DFT code, r²SCAN DFPT Γ-point phonons, permittivity and Born charges with their ground state (6 atoms, 81 k-points, further k-points of its own for the field's response): 14 s on 16 vCPUs (AMD EPYC).", "pydefect, finite-size charge corrections, 6 runs: 2 s each on 4 vCPUs (AMD EPYC), summing to 12 s."]}}